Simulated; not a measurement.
{"title": "On bare α-Fe₂O₃(01-12), Al(CH₃)₃ converts the oxide: one Fe atom leaves with CH₃ ligands, and the rest of the reagent stays", "sort": "conversion", "process": "A model of a step in thermal atomic layer etching. Materials and reagents are varied systematically, so this pair needn't be a known or workable etch.", "surface": "bare α-Fe₂O₃(01-12). The reacting atom is one of the top Fe atoms, chosen for its low coordination. It starts with 5 O as neighbours.", "notation": "Each energy is that of its equation's right side less the left, so it's negative where energy is released. What isn't in square brackets is a gas.", "series": [{"series": "On oxides, Al(CH₃)₃ converts the oxide: a metal atom leaves with CH₃ ligands, and the rest of the reagent stays", "what_changes": "the surface", "here": "bare α-Fe₂O₃(01-12)"}, {"series": "On bare α-Fe₂O₃(01-12), a reagent converts the oxide: one Fe atom leaves with CH₃ ligands, and the rest of the reagent stays", "what_changes": "the reagent", "here": "Al(CH₃)₃"}, {"series": "On bare α-Fe₂O₃(01-12), M(CH₃)₃ converts the oxide: one Fe atom leaves with CH₃ ligands, and the rest of the reagent stays", "what_changes": "the central atom M", "here": "Al"}], "method": {"slab": "The slab was cut from the crystal, at r²SCAN+rVV10's lattice, as a stoichiometric and nonpolar one whose ending the learned potential PET-MAD chose. Both its sides were relaxed in r²SCAN+rVV10 before its lowest atoms were held. Its ions start in high spin, in an antiferromagnetic order. The searches for lower electronic states keep that order, and no Hubbard U is used. For this record DFT relaxed all but the 50 held atoms of the slab's 150 (Fe₆₀O₉₀), in a periodic cell of 11.36 by 11.91 Å at 86° (1.35 nm²) that is 30 Å high.", "dft": "Plane-wave PAW DFT in our DFT code, with a cutoff of 570 eV (around which the plane waves fade out), the Γ point alone, Gaussian smearing of 0.02 eV and a dipole correction. Each gas is one molecule in a box, at the same cutoff. Structures were converged on r²SCAN+rVV10's own forces, to 0.03 eV/Å unless a doubt says otherwise, by our optimiser, in which a learned potential only chooses the next point. Each energy is then a single point with a search for lower electronic states, magnetic ones included. The values in HSE06-D3(BJ), rev-vdW-DF2, RPBE and ωB97M-V are such single points on r²SCAN+rVV10's structures, and not those methods' own minima or saddles. RPBE has no dispersion term, so can put a state that dispersion binds, as it does a large adsorbed molecule, far too high.", "search": "Each changed surface was searched with the potential PET-MAD-S 1.6, learned from r²SCAN without spin, with D3(BJ) added, in 432 relaxations from random starts, short hot dynamics, ligands placed anew and hops of anions. That potential was shown Ga in place of Fe. The lowest forms were then annealed and ranked again by a second learned potential, for further starts. Only forms in which every ligand is whole and bonded to some metal atom or the new centre, and no other metal atom has moved by over 1.6 Å, were counted. Those counts include a deeper search, from new starts and with more moves of anions, for the surface with 1 Al in place of its Fe atom. Molecules' shapes and spins were searched with the learned potential OrbMol-v2. DFT relaxed the lowest one or few of each, and its own lowest is given. A lower form may exist."}, "known_errors": ["This sort of step hasn't been checked against measurements on surfaces.", "A search with twice the effort and another seed led DFT to a form of one of the changed surfaces over 0.1 eV lower in 11 of 46 repeated cases (by up to 1.33 eV). Those repeats were made without any deeper search. On halides, slabs with 1.5 to 2.1 times the atoms changed 12 cases' energies by 0.076 eV on average (2.1% of their mean size), and by at most 0.22. VASP, on the same structures and where it found the same total moments, changed 26 cases' energies by 0.035 eV on average (1.3% of their mean size), and by at most 0.18. A finer k-mesh changed 24 cases' energies by 0.007 eV on average (0.2% of their mean size), and by at most 0.08.", "With two or more ligands on the atom, one search alone can miss a far lower form. ", "Molecules and crystals passed our check of the changes between like cases, against measured or tabulated enthalpies, which include the vibrations that these energies lack. r²SCAN+rVV10's mean errors, with their shares of the enthalpies' mean size, were 0.17 eV (5%) for 19 sublimations of halides, 0.10 eV (9%) for 13 gaseous dimers and adducts, 0.31 eV (33%) for 9 gas reactions that each exchange two to four F for Cl (half of it from InF₃ alone) and 0.33 eV (35%) for 4 reactions that form gaseous acetylacetonates. In the first two groups its values mostly lie above the enthalpies. On r²SCAN+rVV10's structures the four shares were 4, 8, 50 and 52% in HSE06-D3(BJ); 11, 10, 39 and 46% in rev-vdW-DF2; 43, 42, 41 and 53% in RPBE; 4, 5, 35 and 24% in ωB97M-V.", "Energies are electronic ones, extrapolated to no smearing, with no zero-point, thermal or entropy terms and no spin–orbit coupling. They hold for this slab and coverage, and the slab's size wasn't varied for this case.", "These are differences between minima. No barrier was calculated, nor any decomposition of the ligands, and each gas is the one written molecule, though some would condense or form larger ones.", "A conversion counts from the free reagent and the bare surface, so it includes the binding of all that stays. The merely adsorbed reagent may lie far lower, so a negative value doesn't show that the oxide is etched."], "values": [{"quantity": "energy of the conversion", "definition": "[the starting surface] + Al(CH₃)₃ → [the surface with 1 Al in place of its Fe atom] + Fe(CH₃)₃", "eV": {"r²SCAN+rVV10": -0.21, "HSE06-D3(BJ)": -0.44, "rev-vdW-DF2": -0.12, "RPBE": -0.22, "ωB97M-V": -0.47}, "agreement": "The 4 methods with dispersion agree on the sign, and span 0.35 eV, or 167% of r²SCAN+rVV10's value. RPBE, without dispersion, has the same sign as r²SCAN+rVV10."}], "notes": ["HSE06-D3(BJ)'s values are less sure, since the program warned of the starting surface and the surface with 1 Al in place of its Fe atom (dispersion reference change).", "D3's coefficients for Fe switch near these structures, by a step of about 0.14 eV for each such atom, so HSE06-D3(BJ)'s values, and any that build on them, are less sure."], "states": {"about": "All of these are r²SCAN+rVV10's, unless a key names another method. An atom's number is its place in the cell, and a bonded neighbour is any atom within about 1.3 times the sum of the covalent radii. Atoms' moments are Hirshfeld's. A slab's gap and edges are those of the whole thin slab at its k-points, surface states and underside included, so they aren't the material's own. Where a molecule has no bound empty level, its LUMO is a state of its box. The dipole is the whole cell's, and is positive where its positive end is on top. Numbers differ from state to state. Positions are those of the reacting atom, its ligands and their bonded neighbours, or of the atoms around a vacancy, with the vacuum along +z.", "each": [{"state": "the starting surface", "formula": "Fe₆₀O₉₀", "bonded_neighbours_Å": {"Fe35": "O137 1.84, O134 1.89, O103 1.97, O101 1.98, O102 2.18"}, "bonds_that_tie_it_to_the_surface_Å": {"Fe35": [1.84, 1.89, 1.97, 1.98, 2.18]}, "bader_charges_e": {"Fe35": 1.76}, "moments_muB": {"cell": 0.0, "Fe35": -3.85, "sizes on the other Fe": "3.85 to 3.90"}, "gap_eV": {"r²SCAN+rVV10": 1.35, "HSE06-D3(BJ)": 3.24}, "band_edges_from_the_vacuum_eV": {"r²SCAN+rVV10": {"highest_filled": -5.79, "lowest_empty": -4.45}, "HSE06-D3(BJ)": {"highest_filled": -6.78, "lowest_empty": -3.55}}, "dipole_e_Å": 0.01, "positions_Å": "Fe35 8.18 10.28 15.08; O101 9.91 11.05 14.50; O102 9.13 8.40 14.50; O103 7.46 10.23 13.24; O134 6.82 9.03 15.50; O137 7.30 11.84 15.50"}, {"state": "Al(CH₃)₃", "formula": "AlC₃H₉", "bonded_neighbours_Å": {"Al1": "C2 1.95, C10 1.95, C6 1.95"}, "bader_charges_e": {"Al1": 2.35, "C10": -0.75}}, {"state": "the surface with 1 Al in place of its Fe atom", "formula": "AlFe₅₉O₉₀", "other_starts_relaxed_by_dft_lie_higher_by_eV": [2.5], "bonded_neighbours_Å": {"Al150": "O136 1.81, O133 1.84, O102 1.84, O100 1.87, O101 1.99"}, "bonds_that_tie_it_to_the_surface_Å": {"Al150": [1.81, 1.84, 1.84, 1.87, 1.99]}, "bader_charges_e": {"Al150": 2.58}, "moments_muB": {"cell": 5.0, "Al150": 0.04, "sizes on the other Fe": "3.84 to 3.93"}, "gap_eV": {"r²SCAN+rVV10": 1.33, "HSE06-D3(BJ)": 3.21}, "band_edges_from_the_vacuum_eV": {"r²SCAN+rVV10": {"highest_filled": -5.8, "lowest_empty": -4.47}, "HSE06-D3(BJ)": {"highest_filled": -6.8, "lowest_empty": -3.59}}, "dipole_e_Å": 0.0, "positions_Å": "O100 9.84 11.02 14.51; O101 9.11 8.50 14.51; O102 7.47 10.22 13.22; O133 6.86 9.08 15.46; O136 7.35 11.75 15.40; Al150 8.20 10.23 14.91"}, {"state": "Fe(CH₃)₃", "formula": "FeC₃H₉", "other_starts_relaxed_by_dft_lie_higher_by_eV": [0.41, 0.44], "bonded_neighbours_Å": {"Fe1": "C10 1.94, C6 1.94, C2 1.99"}, "bader_charges_e": {"Fe1": 1.02, "C2": -0.46, "C6": -0.3, "C10": -0.29}, "moments_muB": {"molecule": 3.0, "Fe1": 2.95}, "homo_lumo_gap_eV": {"r²SCAN+rVV10": 1.54, "HSE06-D3(BJ)": 2.94}, "positions_Å": "Fe1 8.53 8.35 8.02; C2 10.12 7.15 8.13; H3 10.43 6.96 9.16; H4 9.90 6.18 7.67; H5 10.98 7.58 7.60; C6 6.61 8.11 8.08; H7 6.04 8.65 7.33; H8 6.54 7.03 7.92; H9 6.27 8.38 9.08; C10 8.41 10.26 7.74; H11 8.44 10.39 6.66; H12 7.56 10.78 8.17; H13 9.35 10.59 8.20"}]}, "run_times": ["r²SCAN+rVV10 relaxation in our DFT code, with the learned potential PET-MAD choosing the steps, 4 runs (150 atoms): 288 to 1,715 s each on 16 vCPUs (AMD EPYC).", "r²SCAN+rVV10 single point in our DFT code, with a search for lower electronic states, 3 runs (150 atoms): 230 to 431 s each on 16 vCPUs (AMD EPYC, Intel Xeon).", "search for low forms with the learned potential PET-MAD and D3(BJ), 4 runs (150 to 152 atoms): 1,929 to 3,740 s each on 16 vCPUs (AMD EPYC, Intel Xeon).", "search for low forms with the learned potential PET-MAD and D3(BJ) (150 atoms): 2,858 s on 32 vCPUs (AMD EPYC).", "rev-vdW-DF2 single point in our DFT code, with a search for lower electronic states, 2 runs (150 atoms): 80 to 261 s each on 16 vCPUs (AMD EPYC, Intel Xeon).", "RPBE single point in our DFT code, with a search for lower electronic states, 2 runs (150 atoms): 80 to 331 s each on 16 vCPUs (AMD EPYC, Intel Xeon).", "HSE06-D3(BJ) single point in our DFT code, with a search for lower electronic states (150 atoms): 29 s on one H200.", "ωB97M-V single point in our DFT code, with a search for lower electronic states, 2 runs (150 atoms): 61 to 80 s each on one H100.", "search for a molecule's low forms with the learned potential OrbMol-v2, 2 runs (13 atoms): 18 to 68 s each on 8 vCPUs (AMD EPYC).", "r²SCAN+rVV10 relaxation of a molecule in our DFT code, with the learned potential OrbMol-v2 choosing the steps, 4 runs (13 atoms): 20 to 438 s each on 16 vCPUs (AMD EPYC, Intel Xeon).", "r²SCAN+rVV10 single point of a molecule in our DFT code, with a search for lower electronic states (13 atoms): 50 s on 8 vCPUs (AMD EPYC).", "rev-vdW-DF2 single point of a molecule in our DFT code, with a search for lower electronic states (13 atoms): 33 s on 8 vCPUs (AMD EPYC).", "RPBE single point of a molecule in our DFT code, with a search for lower electronic states (13 atoms): 19 s on 8 vCPUs (AMD EPYC).", "HSE06-D3(BJ) single point of a molecule in our DFT code, with a search for lower electronic states (13 atoms): 41 s on 8 vCPUs (AMD EPYC).", "a run of our DFT code that needed more memory (13 atoms): 31 s on 8 vCPUs (AMD EPYC).", "ωB97M-V single point of a molecule in our DFT code, with a search for lower electronic states (13 atoms): 19 s on one H200.", "anneals by molecular dynamics, and relaxations with a learned potential, and not DFT (150 atoms): 96 s on one shared H100.", "HSE06-D3(BJ) single point in our DFT code, with a search for lower electronic states (150 atoms): 25 s on one H100.", "r²SCAN+rVV10 single point of a molecule in our DFT code, with a search for lower electronic states, 3 runs (13 atoms): 74 to 861 s each on 16 vCPUs (AMD EPYC, Intel Xeon).", "rev-vdW-DF2 single point of a molecule in our DFT code, with a search for lower electronic states (13 atoms): 46 s on 16 vCPUs (AMD EPYC).", "RPBE single point of a molecule in our DFT code, with a search for lower electronic states (13 atoms): 34 s on 16 vCPUs (Intel Xeon).", "HSE06-D3(BJ) single point of a molecule in our DFT code, with a search for lower electronic states (13 atoms): 17 s on one H100.", "ωB97M-V single point of a molecule in our DFT code, with a search for lower electronic states (13 atoms): 32 s on one H100."]}